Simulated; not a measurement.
{"formula": "K2CoS2", "space_group": "Ibam", "property": "Bader charges", "method": {"name": "r²SCAN+rVV10, with Bader's analysis of the density", "program": "our DFT code", "known_error": "In our tests on over 100 crystals, our DFT code's and VASP's mean charges of an element differed by 0.01 e in the median, and by about 0.3 e at most, in perchlorates, where our DFT code's match a calculation with all the electrons."}, "notes": ["A Bader charge is not an oxidation state: in a salt it's usually smaller, and in an alloy it also counts how the atoms share the space.", "Our own script averages the atoms' charges, and gives any maximum of the density on a bond between two like atoms of a non-metal or metalloid to those atoms.", "The remaining notes are on the crystal's structure and ground state.", "Without a U, the gap in r²SCAN+rVV10 of a compound with moments on an open d shell can be several times too narrow.", "r²SCAN+rVV10 can choose the wrong magnetic order, or give one to a crystal that really has none."], "values": {"mean_charges_e": {"K": 0.8, "Co": 0.83, "S": -1.22}, "mean_basin_volumes_Å3": {"K": 21.8, "Co": 12.3, "S": 34.8}}, "structure": {"cell": {"a": 6.642, "b": 12.521, "c": 6.029}, "sites": [["K", "8j", 0.1629, 0.3533, 0], ["Co", "4a", 0, 0, 0.25], ["S", "8j", 0.184, 0.1008, 0]], "relaxed_in": "r²SCAN+rVV10", "starting_structure": "a calculated one from the Materials Project"}, "ground_state": {"method": "r²SCAN+rVV10", "program": "our DFT code", "energy_above_hull_meV_per_atom": 0, "magnetic_order": "antiferromagnetic"}, "run_times": {"this_property": ["Our DFT code, r²SCAN+rVV10 single point with Bader charges (10 atoms, 147 k-points, spin-polarised): 28 s on 16 vCPUs (AMD EPYC)."]}}